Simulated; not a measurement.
{"formula": "Na2PHS4", "space_group": "Pmn2_1", "property": "refractive index and optical absorption", "method": {"name": "r²SCAN+rVV10 by independent particles, moved to HSE06's gap, without excitons, local fields, phonons or spin–orbit coupling", "program": "dft", "known_error": "In our tests on 54 crystals with direct gaps over 1.2 eV, it missed the refractive index measured below the gap by 3% on average, while Abbe numbers were about a quarter too high, and absorption near the edge was often only half the measured."}, "notes": ["The onsets share the error of HSE06's gap. In our tests on 150 semiconductors to which it gave 1 to 4 eV, HSE06 missed the measured gap by 0.3 eV on average, and was up to about 1 eV too narrow in ionic ones.", "Coordinates of k are in the reciprocal axes of the conventional cell.", "The remaining notes are on the crystal's structure and ground state.", "The gap in r²SCAN+rVV10 is typically 20 to 30% too narrow, by our tests."], "caution": "The crystal's structure or ground state is in some doubt; see the notes after the results.", "structure": {"cell": {"a": 10.594, "b": 5.997, "c": 5.734}, "sites": [["Na", "4b", 0.252, 0.2552, 0], ["P", "2a", 0, 0.6192, 0.0591], ["H", "2a", 0, 0.3729, 0.4471], ["S", "2a", 0, 0.3041, 0.9448], ["S", "2a", 0, 0.5961, 0.437], ["S", "4b", 0.1674, 0.774, 0.9927]], "relaxed_in": "r²SCAN+rVV10", "starting_structure": "a calculated one from the Alexandria database"}, "values": {"refractive_index_at_long_wavelengths": 1.93, "electronic_permittivity": 3.73, "refractive_index_at_589_nm": 1.99, "refractive_index_at_589_nm_by_polarisation": {"along a": 2.01, "along b": 2.0, "along c": 1.97}, "birefringence_at_long_wavelengths": 0.037, "birefringence_at_589_nm": 0.039, "abbe_number": 21, "onset_of_direct_absorption_at_1_per_μm_eV": 3.82, "onset_above_band_gap_eV": 0.52, "onset_of_direct_absorption_at_10_per_μm_eV": 4.69, "direct_absorption_at_589_nm_per_μm": 0, "efficiency_of_an_ideal_solar_cell_0.5_μm_thick_by_direct_absorption_percent": 0.2}, "ground_state": {"method": "r²SCAN+rVV10", "program": "dft", "energy_above_hull_meV_per_atom": 62, "magnetic_order": "none"}, "notes_on_the_results": {"notes": ["Every transition is moved up by 0.83 eV, which makes the least direct gap 3.74 eV, as in HSE06. The band gap in HSE06 is 3.30 eV, and without phonons nothing is absorbed between the two.", "The transition across r²SCAN+rVV10's least direct gap, at a point near k = (0, 0, 0.47), is weak: its Kane energy 2|p|²/m is 0.02 eV, as a mean over polarisations (0.05 along a, 0.00 along b and 0.00 along c). Several states lie at each end, and the Kane energy is summed over those at one end. The first transition at that point whose mean Kane energy is 1 eV or more lies 2.00 eV higher.", "Some polarisation reaches 1 per μm at 3.80 eV, and at 4.02 eV all of them do, a spread of 0.23 eV. By axis, it is first reached at 3.83 eV along a, 3.80 eV along b and 4.02 eV along c.", "Up to 11 eV, the mean ε₂, smoothed by 0.1 eV, has peaks of 4.4 at 5.9 eV, 7.0 at 9.4 eV and 5.0 at 10.6 eV.", "The remaining notes are on the crystal's structure and ground state.", "The crystal's relaxation moved far from the starting structure."]}, "run_times": {"this_property": ["HSE06 single point with band energies (16 atoms, 32 k-points, bands at 2 k-points): 20 s on 16 vCPUs (Intel Xeon).", "r²SCAN+rVV10 single point with independent-particle optics (16 atoms, 48 k-points, 24-point k-mesh for the optics, 116 bands, k·p interpolation between the k-points): 78 s on 4 vCPUs (Intel Xeon).", "r²SCAN+rVV10 single point with independent-particle optics (16 atoms, 48 k-points, 1 k-point for the optics, 31 empty bands): 53 s on 4 vCPUs (Intel Xeon).", "Together these used 14 vCPU-minutes."]}}